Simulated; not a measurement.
{"material": "amorphous SiO₂/largely crystalline HfO₂ with an oxide layer of 75% Gd and 25% Mg", "family": "dipole layers between amorphous silica and largely crystalline hafnia", "design": {"dopant": "Gd", "codopant": "Mg", "share": 25}, "added_cations_1e14_per_cm2": {"Gd": 5.44, "Mg": 1.81}, "method": "Learned potentials made this structure. NEP89 quenched the two films, and PET-MAD relaxed them, and then, with every mass set to 25 u, melted the middle of the stack at 5000 K, held it at 3200 K for 4.5 ps, cooled it to 1400 K in 9 ps and then to 100 K, and relaxed it. r²SCAN in VASP at 420 eV (PAW, Γ point, dipole correction) then relaxed it for up to 12 steps, towards 0.12 eV/Å. Atoms tagged 0 stayed where the potentials put them, and those tagged 2 moved as one body. A threshold shift is the vacuum step of a blank, which is the same stack with a layer of HfO₂, less this stack's. The learned potential is poor for open 4f shells, so it melted Y in place of Gd, and only the DFT relaxation tells the two apart. There Gd is trivalent, with its 4f electrons held in the core, so their levels are left out of the gap. Our DFT code has no PAW file of Eu, Gd or Yb with 4f in the core, so VASP calculated these cells. The undoped ones are our DFT code's.", "check_against_measurements": "This method missed its check: for six elements, differences between mean shifts were 0.32 V off, where 0.25 was allowed and predicting no change gives 0.44. That supports a large change's direction, and not its size. The other quantities are unchecked. Measured with Gd alone, in other stacks: about −0.35 V from a cap of unknown dose, though +0.11 V without the gate's silicon overlayer (Caraveo-Frescas et al., Applied Physics Letters, 2012).", "limits": "There is no silicon channel, gate metal or fixed charge, and the layer was put at the interface by hand. The potentials have no explicit long-range electrostatics. PET-MAD's energies favour large dipoles more than r²SCAN's do, so it probably exaggerates differences between layers. The slab's free faces can set its gap. The melt's height is fixed by an assumed volume for each oxide, which the added thickness mostly repeats.", "note": "This is one small glass. Its step scatters from glass to glass by 0.6 to 1.2 V, depending on the layer, so only the mean of many is a prediction. A state's shares are of its weight inside VASP's PAW spheres, and another division would give other shares.", "zero_of_the_shifts": "The blank only adds HfO₂ to HfO₂, which should shift nothing, yet its vacuum step lies 0.26 ± 0.05 V from that of the stack with no layer, for an unknown cause. So the zero of these shifts is unsure by about that much, and those from the blank were mostly more negative than the measured ones.", "threshold_shift_of_all_cells_V": {"mean": -0.456, "standard_error": 0.075, "cells": 126, "mean_from_the_stack_with_no_layer": -0.186}, "r2SCAN": {"vacuum_step_hafnia_less_silica_eV": -1.96, "slab_gap_eV": 3.158, "highest_filled_state_shares": {"O": 0.97, "Si": 0.0, "Hf": 0.0, "Gd": 0.02, "Mg": 0.01}, "lowest_empty_state_shares": {"O": 0.14, "Si": 0.0, "Hf": 0.86, "Gd": 0.0, "Mg": 0.0}, "threshold_shift_V": 0.138, "largest_force_left_eV_per_angstrom": 0.102, "dopants": {"Gd": {"effective_coordination_number": 5.04, "oxygen_bond_angstrom": 2.29, "share_of_its_oxygens_on_Si": 0.78, "share_of_its_oxygens_on_Hf": 0.3}, "Mg": {"effective_coordination_number": 3.26, "oxygen_bond_angstrom": 2.025, "share_of_its_oxygens_on_Si": 1.0, "share_of_its_oxygens_on_Hf": 0.0}}, "Si_O_Si_bridges": 36, "oxygens_on_one_Si": 24, "O_O_bonds": 0}, "structure_from_the_learned_potentials": {"cell_angstrom": [10.5, 10.5, 29.0], "elements": "O O Si O O O O O O Si Si Si Si O O Si O Si O O O Si Si O O Si O O Si O O O O Si O Si Si O O Si O O O O O O O O Si O O O Si O O O O Si Si Si Si O Si Si O O O O O Si O O Hf O O Hf O Hf Hf O O O Hf Hf O O Hf O Hf O Hf O O O Hf O Hf O O O O O Hf O O O O O O O O O O O O O O O O Hf O O Hf Hf O O O Hf O O Hf Hf O O O Hf O O Hf Hf O Hf Hf Hf O O O O Gd O O Gd Mg Gd O Gd O Gd O O Gd O Mg", "tags": "1100100101001000111011101110101010011110011010010110010101100001001110102121212121212111222222121111122122221112111121111112112222112222122121221111111111111111111", "positions_angstrom": [[3.032, 1.992, 8.868], [4.386, 8.68, 9.99], [0.344, 5.976, 6.323], [9.718, 9.804, 5.512], [3.156, 4.377, 9.853], [4.152, 6.838, 8.01], [7.251, 0.693, 5.396], [0.788, 5.48, 10.641], [0.529, 8.757, 7.63], [8.521, 10.172, 10.577], [0.458, 9.596, 9.002], [3.5, 6.407, 6.583], [5.285, 7.085, 14.944], [6.832, 5.11, 6.873], [0.654, 3.058, 8.055], [5.507, 4.121, 6.741], [7.057, 10.301, 9.862], [9.322, 9.196, 13.047], [7.914, 5.515, 9.31], [6.113, 8.684, 8.015], [7.886, 7.97, 18.284], [4.129, 3.146, 9.398], [7.386, 5.375, 10.887], [4.323, 5.068, 6.126], [0.206, 8.696, 12.455], [3.088, 8.81, 10.963], [1.44, 4.199, 14.806], [5.189, 3.599, 8.249], [1.389, 2.039, 9.039], [5.562, 2.706, 5.869], [9.774, 5.821, 16.036], [8.28, 10.356, 7.599], [3.176, 2.403, 14.117], [6.818, 10.139, 8.282], [4.544, 0.043, 5.479], [1.081, 9.415, 16.7], [1.911, 3.284, 13.565], [5.487, 3.874, 13.091], [9.579, 9.215, 9.764], [5.759, 1.071, 6.033], [3.595, 9.379, 7.63], [6.647, 10.085, 15.33], [4.984, 2.628, 10.69], [9.48, 6.137, 7.252], [0.819, 2.146, 13.189], [8.721, 3.647, 7.603], [3.735, 7.748, 5.621], [1.686, 9.066, 10.047], [0.486, 8.895, 5.996], [1.175, 2.759, 10.494], [5.864, 5.824, 11.038], [1.92, 6.02, 6.8], [4.563, 8.34, 8.434], [9.2, 1.056, 10.888], [1.916, 9.595, 5.551], [8.364, 6.035, 12.01], [0.292, 7.362, 5.426], [5.148, 9.848, 15.944], [6.065, 2.952, 11.891], [8.717, 0.44, 6.128], [3.476, 9.358, 6.002], [0.119, 4.393, 5.844], [10.071, 3.192, 6.838], [1.798, 4.287, 10.775], [9.642, 1.796, 6.126], [0.574, 0.648, 8.626], [3.516, 9.984, 12.019], [0.877, 0.187, 17.767], [7.434, 3.684, 11.29], [8.234, 5.179, 7.74], [8.065, 9.33, 11.938], [5.866, 0.78, 7.629], [6.483, 5.902, 22.078], [6.473, 5.567, 19.857], [4.734, 7.015, 21.787], [1.352, 9.62, 19.532], [6.482, 4.529, 23.55], [3.147, 6.98, 18.434], [1.236, 3.238, 23.178], [8.302, 0.275, 17.87], [2.985, 4.529, 23.548], [3.01, 0.386, 19.905], [8.234, 8.488, 23.174], [10.009, 1.793, 18.171], [1.237, 9.743, 21.591], [6.473, 0.077, 19.821], [8.288, 4.236, 19.528], [8.214, 2.779, 18.116], [2.983, 5.902, 22.075], [2.983, 9.779, 23.55], [9.984, 0.655, 22.074], [9.984, 4.531, 23.55], [2.984, 2.088, 23.604], [6.484, 7.338, 23.602], [4.604, 9.696, 19.484], [1.235, 4.493, 21.594], [6.447, 6.538, 17.956], [9.862, 5.656, 19.828], [2.23, 8.644, 17.539], [6.066, 2.894, 19.446], [1.293, 6.102, 18.119], [8.232, 4.493, 21.595], [8.234, 3.238, 23.177], [6.55, 6.363, 15.765], [9.984, 2.09, 23.602], [2.983, 7.338, 23.6], [4.734, 1.766, 21.787], [9.984, 7.341, 23.602], [8.166, 5.45, 17.928], [2.923, 8.348, 19.902], [4.259, 10.39, 14.695], [8.232, 9.743, 21.59], [9.317, 0.232, 13.66], [10.015, 0.399, 19.931], [9.726, 1.83, 16.114], [2.878, 3.253, 19.241], [8.233, 7.017, 21.786], [3.021, 5.687, 19.994], [5.069, 10.463, 17.485], [10.232, 3.86, 15.715], [8.765, 8.309, 14.285], [5.099, 7.895, 18.736], [6.539, 1.636, 17.982], [6.484, 0.652, 22.077], [4.575, 5.472, 17.844], [10.212, 8.379, 19.383], [9.983, 9.781, 23.543], [1.235, 8.488, 23.174], [4.734, 9.74, 21.593], [1.235, 1.77, 21.787], [8.463, 9.527, 19.458], [1.191, 4.363, 19.377], [4.735, 4.491, 21.592], [6.485, 2.088, 23.603], [6.484, 9.779, 23.549], [4.734, 8.486, 23.176], [10.06, 3.107, 19.829], [8.234, 1.769, 21.786], [2.984, 0.652, 22.078], [9.807, 6.793, 17.9], [1.234, 7.018, 21.785], [4.549, 4.2, 19.506], [9.983, 5.903, 22.078], [4.735, 3.237, 23.176], [5.695, 7.776, 13.532], [5.74, 2.604, 16.524], [2.874, 7.397, 11.716], [1.296, 9.918, 15.234], [2.271, 0.367, 13.649], [10.19, 8.561, 16.742], [4.247, 5.917, 14.548], [5.807, 10.001, 12.998], [4.494, 6.201, 12.333], [4.675, 3.75, 15.038], [4.802, 8.216, 16.056], [8.33, 6.119, 14.171], [2.382, 4.228, 12.329], [9.065, 2.245, 12.634], [6.626, 1.544, 12.543], [0.56, 3.493, 17.608], [8.83, 10.166, 15.716], [8.953, 3.946, 14.177], [0.867, 7.22, 11.382]]}, "structure_after_r2SCAN": {"cell_angstrom": [10.5, 10.5, 29.0], "elements": "O O Si O O O O O O Si Si Si Si O O Si O Si O O O Si Si O O Si O O Si O O O O Si O Si Si O O Si O O O O O O O O Si O O O Si O O O O Si Si Si Si O Si Si O O O O O Si O O Hf O O Hf O Hf Hf O O O Hf Hf O O Hf O Hf O Hf O O O Hf O Hf O O O O O Hf O O O O O O O O O O O O O O O O Hf O O Hf Hf O O O Hf O O Hf Hf O O O Hf O O Hf Hf O Hf Hf Hf O O O O Gd O O Gd Mg Gd O Gd O Gd O O Gd O Mg", "tags": "1100100101001000111011101110101010011110011010010110010101100001001110102121212121212111222222121111122122221112111121111112112222112222122121221111111111111111111", "positions_angstrom": [[3.018, 2.006, 8.812], [4.362, 8.647, 9.996], [0.344, 5.976, 6.323], [9.718, 9.804, 5.512], [3.108, 4.396, 9.849], [4.152, 6.838, 8.01], [7.251, 0.693, 5.396], [0.703, 5.495, 10.527], [0.529, 8.757, 7.63], [8.496, 10.14, 10.543], [0.458, 9.596, 9.002], [3.5, 6.407, 6.583], [4.974, 7.074, 14.829], [6.832, 5.11, 6.873], [0.654, 3.058, 8.055], [5.507, 4.121, 6.741], [7.027, 10.316, 9.855], [9.202, 9.168, 13.014], [7.86, 5.499, 9.295], [6.113, 8.684, 8.015], [7.382, 8.007, 18.138], [4.082, 3.167, 9.364], [7.266, 5.386, 10.835], [4.323, 5.068, 6.126], [0.147, 8.748, 12.463], [3.029, 8.741, 10.918], [1.265, 4.133, 14.804], [5.189, 3.599, 8.249], [1.384, 2.03, 9.019], [5.562, 2.706, 5.869], [9.405, 5.768, 16.004], [8.28, 10.356, 7.599], [2.946, 2.338, 13.969], [6.818, 10.139, 8.282], [4.544, 0.043, 5.479], [0.668, 9.394, 16.593], [1.687, 3.267, 13.496], [5.269, 3.937, 13.056], [9.567, 9.197, 9.737], [5.759, 1.071, 6.033], [3.595, 9.379, 7.63], [6.287, 10.095, 15.24], [4.858, 2.617, 10.685], [9.48, 6.137, 7.252], [0.56, 2.18, 13.122], [8.721, 3.647, 7.603], [3.735, 7.748, 5.621], [1.647, 9.044, 10.03], [0.486, 8.895, 5.996], [1.17, 2.742, 10.475], [5.739, 5.821, 10.988], [1.92, 6.02, 6.8], [4.563, 8.34, 8.434], [9.169, 1.029, 10.852], [1.916, 9.595, 5.551], [8.254, 6.061, 11.933], [0.292, 7.362, 5.426], [4.787, 9.829, 15.846], [5.894, 2.985, 11.893], [8.717, 0.44, 6.128], [3.476, 9.358, 6.002], [0.119, 4.393, 5.844], [10.071, 3.192, 6.838], [1.71, 4.304, 10.719], [9.642, 1.796, 6.126], [0.574, 0.648, 8.626], [3.396, 9.936, 11.963], [0.337, 0.155, 17.645], [7.268, 3.701, 11.285], [8.234, 5.179, 7.74], [8.01, 9.26, 11.856], [5.866, 0.78, 7.629], [5.943, 5.906, 21.926], [5.939, 5.606, 19.726], [4.194, 7.02, 21.635], [0.831, 9.609, 19.413], [5.941, 4.533, 23.398], [2.655, 6.985, 18.338], [0.695, 3.243, 23.026], [7.816, 0.3, 17.776], [2.444, 4.534, 23.397], [2.467, 0.378, 19.765], [7.694, 8.493, 23.022], [9.525, 1.822, 18.057], [0.696, 9.748, 21.439], [5.935, 0.113, 19.703], [7.753, 4.238, 19.39], [7.731, 2.781, 17.996], [2.442, 5.906, 21.923], [2.443, 9.783, 23.398], [9.444, 0.66, 21.922], [9.444, 4.536, 23.399], [2.444, 2.093, 23.452], [5.944, 7.342, 23.451], [4.07, 9.701, 19.342], [0.695, 4.497, 21.442], [5.947, 6.58, 17.835], [9.351, 5.667, 19.713], [1.846, 8.685, 17.438], [5.632, 2.955, 19.377], [0.802, 6.128, 18.046], [7.692, 4.498, 21.443], [7.694, 3.242, 23.025], [6.135, 6.254, 15.699], [9.444, 2.094, 23.45], [2.443, 7.342, 23.448], [4.194, 1.771, 21.635], [9.444, 7.345, 23.45], [7.653, 5.479, 17.831], [2.387, 8.344, 19.8], [3.889, 10.301, 14.588], [7.692, 9.747, 21.438], [9.108, 0.211, 13.601], [9.494, 0.416, 19.807], [9.306, 1.892, 16.012], [2.401, 3.274, 19.167], [7.693, 7.022, 21.634], [2.531, 5.687, 19.869], [4.637, 10.451, 17.372], [9.965, 3.873, 15.612], [8.599, 8.275, 14.22], [4.585, 7.901, 18.668], [6.071, 1.643, 17.936], [5.943, 0.657, 21.925], [4.079, 5.497, 17.711], [9.68, 8.399, 19.281], [9.443, 9.786, 23.391], [0.695, 8.493, 23.022], [4.193, 9.744, 21.441], [0.695, 1.774, 21.635], [7.958, 9.54, 19.33], [0.707, 4.373, 19.266], [4.195, 4.495, 21.44], [5.944, 2.092, 23.451], [5.944, 9.784, 23.397], [4.194, 8.49, 23.024], [9.548, 3.142, 19.689], [7.693, 1.773, 21.634], [2.443, 0.657, 21.926], [9.32, 6.784, 17.814], [0.693, 7.022, 21.633], [4.069, 4.224, 19.369], [9.443, 5.908, 21.926], [4.195, 3.242, 23.024], [5.584, 7.76, 13.499], [5.237, 2.631, 16.533], [2.763, 7.331, 11.647], [0.896, 9.931, 15.146], [1.922, 0.27, 13.489], [9.806, 8.494, 16.661], [3.89, 5.99, 14.351], [5.565, 9.989, 12.896], [4.272, 6.034, 12.224], [4.275, 3.815, 14.99], [4.524, 8.18, 15.986], [7.963, 6.122, 14.081], [2.186, 4.278, 12.316], [8.828, 2.25, 12.583], [6.451, 1.582, 12.558], [0.164, 3.466, 17.524], [8.477, 10.181, 15.638], [8.751, 4.003, 14.062], [0.748, 7.214, 11.352]]}, "run_times": ["melt and quench of 2 cells with the learned potential PET-MAD, 64 runs (163 atoms): 2,871 to 4,697 s each on 4 vCPUs (AMD EPYC).", "r²SCAN relaxation in VASP, 126 runs (163 atoms): 988 to 4,144 s each on 16 vCPUs (AMD EPYC, Intel Xeon).", "HSE06 single point in VASP, 4 runs (163 atoms): 1,244 to 1,640 s each on 16 vCPUs (AMD EPYC, Intel Xeon)."]}